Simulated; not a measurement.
{"series": "Capture at the levels of Ta_i in silicon", "what_changes": "the charge", "about": "These values are gathered from the members' own records, and the series may have further members that aren't given here. A pair of members is compared in the methods that have both. The methods disagree on it if two put it in opposite orders, each by more than any stated margin, and it's otherwise too close to tell if one is within that margin. Signs are counted likewise. A percentage is null where the mean size is within the margin. Agreement between methods doesn't show that they're right.", "quantities": [{"quantity": "the level above the valence band, in eV", "methods_and_checks": ["DFT, in supercells of 120 to 224 sites, with the screened hybrid HSE06, r²SCAN with 1/ε∞ of exact exchange (DD-r²SCAN), the middle-range hybrid HISS and plain r²SCAN. Each has its own band edges and its own curves, along the line between the two charges' minima. A small v is a vacancy. HSE06's levels passed their lab check, missing 55 measured ones, mostly in Si, Ge and GaN, by 0.13 eV on average (10% of the gap), while HISS's and r²SCAN's failed it. HSE06's differences within a host missed by 0.14 eV, nearly their own mean size, its only three in oxides were about 0.4 eV too shallow, and no gate oxide or silicon nitride was checked."], "members": [{"member": "(+2/+1)", "note": "Its own record has further notes.", "HSE06": 0.27, "DD-r²SCAN": 0.24, "HISS": 0.49, "r²SCAN": 0.03}, {"member": "(+1/0)", "note": "Its own record has further notes.", "DD-r²SCAN": 0.59, "HISS": 0.88, "r²SCAN": 0.35}, {"member": "(0/-1)", "HSE06": 0.98, "DD-r²SCAN": 0.94, "HISS": 1.27, "r²SCAN": 0.67}]}, {"quantity": "the mean of the two charges' relaxation energies, in eV", "methods_and_checks": ["DFT, in supercells of 120 to 224 sites, with the screened hybrid HSE06, r²SCAN with 1/ε∞ of exact exchange (DD-r²SCAN), the middle-range hybrid HISS and plain r²SCAN. Each has its own band edges and its own curves, along the line between the two charges' minima. A small v is a vacancy. These missed their lab check: 20 in HSE06, mostly in GaN, were too large by 0.17 eV on average (53% of their mean), as an offset and not a factor, though changes within a host were good to 28%."], "members": [{"member": "(+2/+1)", "note": "Its own record has further notes.", "HSE06": 0.08, "DD-r²SCAN": 0.08, "HISS": 0.09, "r²SCAN": 0.07}, {"member": "(+1/0)", "note": "Its own record has further notes.", "HSE06": 0.08, "DD-r²SCAN": 0.08, "HISS": 0.09, "r²SCAN": 0.07}, {"member": "(0/-1)", "HSE06": 0.08, "DD-r²SCAN": 0.07, "HISS": 0.08, "r²SCAN": 0.06}], "agreement": {"margin": 0.03, "all methods": {"on_each_member's_sign": {"agree": 3, "disagree": 0}, "on_each_pair's_order": {"agree": 0, "disagree": 0, "too_close_to_tell": 3}}, "DD-r²SCAN against HSE06": {"on_each_member's_sign": {"agree": 3, "disagree": 0}, "on_each_pair's_order": {"agree": 0, "disagree": 0, "too_close_to_tell": 3}, "mean_difference": -0.00333, "mean_absolute_difference_as_percent_of_the_mean_size": 4.2, "mean_absolute_difference_in_changes_between_members_as_percent_of_their_mean_size": null}, "HISS against HSE06": {"on_each_member's_sign": {"agree": 3, "disagree": 0}, "on_each_pair's_order": {"agree": 0, "disagree": 0, "too_close_to_tell": 3}, "mean_difference": 0.00667, "mean_absolute_difference_as_percent_of_the_mean_size": 8.3, "mean_absolute_difference_in_changes_between_members_as_percent_of_their_mean_size": null}, "r²SCAN against HSE06": {"on_each_member's_sign": {"agree": 3, "disagree": 0}, "on_each_pair's_order": {"agree": 0, "disagree": 0, "too_close_to_tell": 3}, "mean_difference": -0.0133, "mean_absolute_difference_as_percent_of_the_mean_size": 16.7, "mean_absolute_difference_in_changes_between_members_as_percent_of_their_mean_size": null}}}, {"quantity": "the classical barrier to capturing an electron, in eV, where the level is in the gap and the curves give one under 2.5", "methods_and_checks": ["DFT, in supercells of 120 to 224 sites, with the screened hybrid HSE06, r²SCAN with 1/ε∞ of exact exchange (DD-r²SCAN), the middle-range hybrid HISS and plain r²SCAN. Each has its own band edges and its own curves, along the line between the two charges' minima. A small v is a vacancy. These missed their lab check: half of 16 in HSE06 were 0.12 to 2.3 eV where the measured activation energy is under 0.09, so a high one doesn't show that the real capture is slow."], "members": [{"member": "(+2/+1)", "note": "Its own record has further notes. HSE06's, DD-r²SCAN's, HISS's and r²SCAN's rest on an extended curve."}, {"member": "(+1/0)", "note": "Its own record has further notes. HSE06's, DD-r²SCAN's, HISS's and r²SCAN's rest on an extended curve."}, {"member": "(0/-1)", "HSE06": 0.03, "HISS": 0.02, "r²SCAN": 0.01}]}, {"quantity": "the classical barrier to capturing a hole, in eV, where the level is in the gap and the curves give one under 2.5", "methods_and_checks": ["DFT, in supercells of 120 to 224 sites, with the screened hybrid HSE06, r²SCAN with 1/ε∞ of exact exchange (DD-r²SCAN), the middle-range hybrid HISS and plain r²SCAN. Each has its own band edges and its own curves, along the line between the two charges' minima. A small v is a vacancy. These missed their lab check: half of 16 in HSE06 were 0.12 to 2.3 eV where the measured activation energy is under 0.09, so a high one doesn't show that the real capture is slow."], "members": [{"member": "(+2/+1)", "note": "Its own record has further notes.", "DD-r²SCAN": 0.09, "r²SCAN": 0.0}, {"member": "(+1/0)", "note": "Its own record has further notes. HSE06's, DD-r²SCAN's, HISS's and r²SCAN's rest on an extended curve."}, {"member": "(0/-1)", "note": "HSE06's is over 2.5. r²SCAN's rests on an extended curve."}]}]}